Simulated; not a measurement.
{"formula": "La2RhIn8", "space_group": "P4/mmm", "property": "electron–phonon coupling and superconductivity", "method": {"name": "Harmonic phonons and their coupling to the electrons by linear response in r²SCAN, without spin–orbit coupling, and then the isotropic Eliashberg equations, with an assumed μ* of 0.13, the conventional value (arXiv:cond-mat/9604124), which we take at the phonons' root mean square energy", "program": "dft", "known_error": "In our tests on 39 superconductors it gave 0.3 to 5.5 times the measured transition temperature, and typically 1.3 times, on 20 its λ was typically 1.5 times the value inferred from experiment, and a few metals that hardly superconduct, or don't, got transitions of up to 12 K."}, "notes": ["The mesh of phonons stands for a supercell 12 Å wide. The electrons' smearing of 0.4 eV, with which the phonons were calculated, can hide a weak charge-density wave. For the sums over the Fermi surface, the phonons and their coupling were interpolated onto a much denser mesh.", "A transition temperature of zero means that none was found down to 0.1 K."], "caution": "Some of these results are doubtful; see the notes after them.", "values": {"electron_phonon_coupling_lambda": 0.36, "lambda_by_the_element_that_moves": {"La": 0.06, "Rh": 0.02, "In": 0.27}, "three_lowest_branches_share_of_lambda_percent": 16, "most_strongly_coupled_share_of_the_zone_that_gives_half_of_lambda_percent": 47, "superconducting_temperature_K": 0.0, "superconducting_temperature_at_other_mu_star_K": {"0.10": 0.21, "0.16": 0}, "superconducting_temperature_anisotropic_K": 0.0, "sommerfeld_coefficient_with_phonon_enhancement_mJ_per_K2_per_mol_of_formula_units": 13, "states_of_both_spins_at_fermi_level_per_eV_per_atom": 0.37, "plasma_energy_eV": 4.5, "root_mean_square_fermi_speed_1e6_m_per_s": 0.73, "coupling_weighted_logarithmic_mean_phonon_energy_meV": 10, "coupling_weighted_root_mean_square_phonon_energy_meV": 12, "lambda_times_mean_square_phonon_energy_meV2": 50, "phonon_energy_below_which_half_of_lambda_lies_meV": 10, "highest_phonon_energy_meV": 22}, "structure": {"cell": {"a": 4.72, "c": 12.443}, "sites": [["La", "2g", 0, 0, 0.3055], ["Rh", "1a", 0, 0, 0], ["In", "2e", 0, 0.5, 0.5], ["In", "2h", 0.5, 0.5, 0.3055], ["In", "4i", 0, 0.5, 0.1177]], "relaxed_in": "r²SCAN", "starting_structure": "a measured one from the Crystallography Open Database"}, "ground_state": {"method": "r²SCAN", "program": "dft", "energy_above_hull_meV_per_atom": 1, "magnetic_order": "none"}, "notes_on_the_results": {"notes": ["With an eighth of the points on the mesh for the Fermi surface, λ comes out 9% higher. That is usually mostly the coarser mesh's own error, and no error bar. The full mesh's density of states is within 3% of the converged one. The phonons' own mesh wasn't refined. The phonons were calculated directly at none of the wavevectors that would double the primitive cell, so an instability there could be missed."]}, "run_times": {"this_property": ["r²SCAN single point, 2 runs (11 atoms): 8 s (32 k-points) and 23 s (324 k-points) on 4 vCPUs (AMD EPYC).", "r²SCAN relaxation (11 atoms, 128 k-points, 2 steps): 6 s on 16 vCPUs (AMD EPYC).", "r²SCAN DFPT electron–phonon coupling with its ground state, Boltzmann resistivity and Eliashberg equations (11 atoms, 243 k-points, 9-point q-mesh, 4,608-point fine k- and q-mesh): 2.6 h on 60 vCPUs (Intel Xeon).", "Together these used 156 vCPU-hours."]}}